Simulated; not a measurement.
{"formula": "YbPt2B", "space_group": "P6_222", "property": "orbital make-up of the electronic states", "method": {"name": "r²SCAN, with Löwdin's projections of the states", "program": "our DFT code", "known_error": "In our tests on 61 crystals, our DFT code and VASP agreed within 0.05 eV on a centre and 1 point on a share nine times in ten, but another choice of orbitals often changes a share by 10 to 60% of itself, and typically moves a centre by 0.1 eV, or by 0.3 for an early metal's d and 0.7 for a metal's p."}, "notes": ["Our DFT code projects the states on free atoms' orbitals, made orthogonal by Löwdin's method, and our own script averages over energy, so counts and shares are approximate.", "A shell's centre is the mean energy of the middle 80% of its filled states, over all its element's atoms, and its marks are the means around their 10% and 90% points. Its count includes its share of the bonds, so a formally empty shell has one too.", "Energies are from the Fermi level, and states are counted down to −12 eV, or −17 for Yb 5d and B 2p. A shell may have gaps between its marks, so its centre is a mean and needn't be a level. Weight in a distant band can pull a mark far out, and the centre too.", "Densities of states are of both spins, and are converged to about 5%, except beside narrow peaks and in dips. Those at the Fermi level are averaged over about 0.1 eV, so beside a steep edge they take in its tail.", "The rest of the states lies in shells that aren't named, such as most elements' outer s, or in no orbital, as between the atoms. Most metals' empty p shells aren't projected on, so their neighbours' counts and shares take in part of that weight.", "The d shell of Yb is wide enough to take in part of the neighbours' states, so its weight in the filled states and at the Fermi level can be too high.", "These states are calculated without spin–orbit coupling, which would split Pt 5d and Yb 4f.", "The remaining notes are on the crystal's structure and ground state.", "r²SCAN binds trivalent Yb too weakly, by about 0.6 eV for each Yb atom beyond its usual error, and divalent YbCl₂ by 0.4, in our tests against measurement. It also puts Yb's filled 4f levels too high, which narrows the gap of a compound of divalent Yb or closes it.", "r²SCAN can give a metal moments that are too large, or that the real one lacks, and can choose the wrong order."], "caution": "The crystal's structure or ground state is in some doubt; see the notes after the results.", "values": {"filled_shells": {"Yb 5d": {"electrons_per_atom": 1.9, "centre_eV": -3.61, "lower_mark_eV": -8.3, "upper_mark_eV": -0.6}, "Yb 4f": {"electrons_per_atom": 13.5, "centre_eV": -0.89, "lower_mark_eV": -1.3, "upper_mark_eV": -0.4}, "Pt 5d": {"electrons_per_atom": 8.9, "centre_eV": -3.72, "lower_mark_eV": -6.0, "upper_mark_eV": -1.8}, "B 2p": {"electrons_per_atom": 2.5, "centre_eV": -4.45, "lower_mark_eV": -6.7, "upper_mark_eV": -0.8}}, "states_at_the_fermi_level_per_eV_per_atom": 1.35, "mean_states_per_eV_per_atom_in_ranges_from_the_fermi_level": {"−1.5 to 0 eV": 2.47, "−0.3 to 0 eV": 0.82, "0 to 0.3 eV": 0.55, "0 to 1.5 eV": 0.32}, "shares_at_the_fermi_level_percent": {"Yb 4f": 83, "Pt 5d": 6, "B 2p": 4, "Yb 5d": 4, "the rest": 3}, "states_at_the_fermi_level_per_eV_per_atom_of_its_element": {"Yb 5d": 0.2, "Yb 4f": 4.45, "Pt 5d": 0.16, "B 2p": 0.23}}, "structure": {"cell": {"a": 5.378, "c": 7.694}, "sites": [["Yb", "3c", 0.5, 0, 0], ["Pt", "6i", 0.1482, 0.2964, 0], ["B", "3d", 0.5, 0, 0.5]], "relaxed_in": "r²SCAN", "starting_structure": "a calculated one from the Materials Project"}, "ground_state": {"method": "r²SCAN", "program": "our DFT code", "energy_above_hull_meV_per_atom": 0, "magnetic_order": "ferrimagnetic", "kind_of_order_is_decided_in_this_method": false}, "notes_on_the_results": {"notes": ["Within 1.5 eV of the Fermi level the density of states, per eV and atom and averaged over about 0.1 eV, is highest (9.54) at −1.00 eV. It stays above half of that from −1.13 to −0.88 eV. Within 1.5 eV of the Fermi level it is lowest (0.16) at +0.55 eV.", "The remaining notes are on the crystal's structure and ground state.", "The magnetic order is undecided, since the lowest states are too close to rank with confidence."]}, "run_times": {"this_property": ["Our DFT code, r²SCAN single point with density of states (12 atoms, 320 k-points, 1,764-point k-mesh for the density of states, spin-polarised): 5.8 min on 16 vCPUs (AMD EPYC)."]}}